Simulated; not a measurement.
{"material": "amorphous Hf₆₇Mg₃₃ oxide", "nominal_atomic_percent": {"Hf": 25.09, "Mg": 12.36, "O": 62.55}, "how_its_cells_were_made": "The learned potential PET-MAD-S 1.6 cooled 6 melts of about 100 atoms (starting temperature 4100 to 4500 K) at 93 to 290 K/ps, with its pressure corrected to DFT's, to 45% of their starting temperature, and then to 300 K in a few ps. VASP, in r²SCAN+rVV10 without spin, then relaxed each glass's atoms and volume at 0 K. Springs kept the hot anions from pairing. So fast a quench leaves more disorder than a real glass has, and the composition may really crystallise or unmix.", "cell": "Number 5 of 6. One cell's values scatter about the glass's.", "atoms_in_the_cell": {"Hf": 25, "Mg": 12, "O": 62}, "structure": {"method": "A learned potential's quench, last relaxed in r²SCAN+rVV10 by our DFT code.", "cubic_cell_side_angstrom": 10.56, "positions_angstrom": {"Hf": [[4.16, 4.5, 1.19], [1.33, 0.64, 4.71], [6.18, 4.15, 5.9], [7.92, 9.93, 9.53], [4.96, 9.59, 8.55], [1.4, 2.76, 2.19], [1.92, 9.95, 1.48], [8.86, 6.08, 4.64], [7.08, 4.15, 2.77], [9.73, 2.36, 9.63], [3.74, 1.57, 6.94], [1.55, 6.6, 2.56], [6.29, 9.42, 5.69], [9.58, 8.84, 3.52], [2.75, 4.32, 4.82], [4.6, 7.52, 0.45], [0.49, 7.52, 6.42], [10.12, 3.33, 5.71], [10.4, 7.66, 9.83], [8.62, 4.79, 8.29], [4.78, 4.45, 8.59], [4.57, 1.72, 3.3], [6.48, 1.84, 0.5], [2.81, 2.1, 9.92], [9.19, 10.22, 6.51]], "Mg": [[6.89, 7.3, 8.16], [10.0, 4.79, 1.09], [1.35, 4.57, 8.15], [6.24, 6.96, 3.3], [7.25, 1.86, 7.65], [9.31, 1.16, 1.93], [4.04, 7.13, 5.51], [1.4, 10.32, 8.49], [5.18, 9.47, 2.68], [7.44, 1.25, 4.08], [2.73, 7.18, 8.25], [7.85, 7.12, 0.92]], "O": [[5.31, 8.07, 7.06], [1.99, 0.57, 6.6], [1.19, 2.71, 4.33], [0.2, 9.47, 5.18], [8.42, 0.95, 0.2], [1.21, 4.64, 6.06], [3.65, 8.34, 9.41], [5.44, 5.4, 2.5], [0.58, 0.72, 2.63], [10.04, 4.43, 9.72], [3.29, 3.48, 2.92], [10.0, 1.35, 5.55], [0.11, 6.97, 4.41], [7.75, 3.11, 9.25], [5.29, 8.22, 4.37], [6.19, 2.88, 4.34], [8.91, 8.72, 0.22], [3.12, 6.31, 1.29], [7.57, 9.2, 7.63], [8.98, 0.76, 8.29], [6.51, 5.34, 7.76], [8.35, 8.59, 5.3], [3.14, 5.42, 8.6], [0.96, 1.44, 9.44], [9.34, 6.0, 6.58], [6.88, 5.6, 4.61], [5.73, 0.22, 4.11], [5.43, 0.59, 1.57], [2.67, 1.29, 1.21], [10.45, 9.02, 7.78], [7.74, 2.28, 2.26], [8.09, 5.17, 1.44], [2.4, 7.76, 6.44], [1.14, 9.27, 10.29], [3.45, 0.43, 8.86], [6.12, 7.97, 1.66], [2.92, 3.04, 8.08], [5.01, 0.04, 6.77], [0.2, 6.63, 0.86], [5.48, 2.81, 7.34], [0.87, 8.6, 2.58], [5.52, 3.08, 1.84], [4.75, 3.01, 10.1], [6.24, 8.48, 9.72], [2.84, 6.19, 4.08], [8.58, 10.43, 3.2], [10.23, 3.32, 7.71], [0.81, 6.64, 8.31], [3.01, 0.37, 3.6], [9.08, 4.2, 4.1], [3.72, 2.44, 5.17], [8.53, 6.65, 9.21], [7.49, 0.62, 5.97], [6.25, 0.57, 9.33], [2.31, 3.71, 0.48], [10.26, 2.73, 1.09], [4.32, 5.05, 5.99], [0.86, 4.74, 2.6], [8.05, 3.53, 6.51], [8.36, 7.31, 3.01], [5.18, 5.64, 10.29], [3.58, 8.92, 1.61]]}}, "density": {"method": "The volume that VASP's r²SCAN+rVV10 gave after the learned potential's quench.", "known_error": "It was 4% from the measured density (root mean square) in 45 oxide glasses and dense films.", "g_per_cm3": 8.1}, "thermal_conductivity": {"method": "Calculated by the harmonic theory of Allen and Feldman, in r²SCAN+rVV10 without spin, by our plane-wave PAW DFT code. That relaxed the cell's atoms again at its volume, to 0.003 eV/Å, and found its force constants by perturbation theory, at 500 eV and Γ. They were interpolated to 4×4×4 wavevectors, with the long-ranged forces of the Born charges. A mode's diffusivity sums its couplings to the others by the heat flux, and we gave that sum's delta function a Gaussian's standard deviation of 1.2 meV, which is four spacings of the lower half of the modes. The modes have Bose–Einstein statistics, and the structure is frozen at every temperature. Anharmonicity, the long free paths of sound waves, any electrons' heat and a film's interfaces are left out.", "known_error": "It usually reads low, and it failed its check on films. For about 55 bulk oxide glasses at room temperature, it gave a median 0.8 of the measured value, and 0.65 to 1.1 for eight in ten. About a quarter of those were measured as diffusivities, which we multiplied by our own heat capacities. For 19 oxide and nitride films the median was 0.8 too, but that range was 0.5 to 1.6, and it predicted the changes between one laboratory's films no better than assuming none. In–Zn and In–Ga–Zn oxides read 0.45 to 0.75, and no oxide of Hf or Zr could be checked. Other temperatures are nearly unchecked, and the cold values can be much lower still, as Si₃N₄'s was at 100 K.", "at_300_k_w_per_m_k": 0.852, "along_x_y_and_z_at_300_k_w_per_m_k": [0.819, 0.877, 0.86], "by_temperature_w_per_m_k": {"100 K": 0.391, "150 K": 0.559, "200 K": 0.69, "250 K": 0.784, "300 K": 0.852, "400 K": 0.935, "500 K": 0.981, "600 K": 1.01}}, "dielectric_response": {"method": "Perturbation theory in r²SCAN+rVV10 by our DFT code, on a shifted 2×2×2 mesh, with the ions' part from the harmonic modes at Γ. One soft mode can dominate that part in a cell.", "known_error": "These weren't themselves checked against measurements. In 356 oxide cells both constants were a median 2% above those of a method in VASP, whose static constant erred by about 25% against measured oxides. That one was 1.6 to 1.8 times too high for five of nine films with much La or Zr, and only 0.4 to 0.6 of the four highest measured constants, those of Nb₂O₅, SrTa₂O₆, LaLuO₃ and a bismuth borate.", "electronic_dielectric_constant": 4.01, "static_dielectric_constant": 16.9, "mean_born_charges_e": {"Hf": 4.79, "Mg": 2.17, "O": -2.35}}, "notes_on_the_results": {"remarks": ["2 of the 6 melts showed Bragg peaks at first, and ended amorphous only when cooled again, faster."]}, "run_times": ["r²SCAN+rVV10 relaxation, perturbation theory with a field and Allen–Feldman sums in our DFT code (99 atoms): 791 s on 16 vCPUs (Intel Xeon)."]}